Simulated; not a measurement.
{"series": "Al(CH3)3* → Al(CH3)2* + CH3* on Rh(211)", "what_changes": "the layer that covers the face", "about": "These values are gathered from the members' own records, and the series may have further members that aren't given here. A pair of members is compared in the methods that have both. The methods disagree on it if two put it in opposite orders, each by more than any stated margin, and it's otherwise too close to tell if one is within that margin. Signs are counted likewise. A percentage is null where the mean size is within the margin. Agreement between methods doesn't show that they're right.", "quantities": [{"quantity": "the top above the free molecule, in eV", "methods_and_checks": ["Plane-wave PAW DFT. rev-vdW-DF2 made the structures and vibrations, from starts that learned potentials proposed, and r²SCAN+rVV10, optB88-vdW and RPBE are single points on those structures. optB88-vdW is close kin to rev-vdW-DF2, so their agreement shows little. RPBE has no dispersion, so it binds large fragments too weakly, to the slab and to each other. A star marks what is adsorbed. Energies are electronic, with no zero-point energy unless they say so. PET-MAD ran with D3 dispersion. A covered cell keeps its whole layer, and no barrier to getting through that is counted. Against 15 barriers of small molecules on Ru, Rh, Ir and NiAl, derived from measurements (three are those of functionals that match molecular beams, one of them RPBE), the mean absolute error was 0.41 eV (46% of the mean size) in rev-vdW-DF2, 0.50 (55%) in r²SCAN+rVV10, 0.35 (39%) in optB88-vdW and 0.16 (18%) in RPBE. On average rev-vdW-DF2 put the 7 from the gas 0.56 eV (77%) too low, the 5 splittings on the surface 0.29 eV (31%) too low and the 3 recombinations 0.28 eV (22%) too high. In rev-vdW-DF2, 29 differences between them of over 0.2 eV (0.87 on average) were 58% off, and 86% had the right sign. So rev-vdW-DF2 missed our pass mark (0.2 eV and 25%, with differences under 50% off and 85% right in sign). RPBE met it. Trends between faces are barely tested. No measured case had a halogen, a precursor or a large ligand, or was on Mo or a silicide. That check is of clean faces. Among spectators only two values were checked, water's binding among O on Ru and CO's barrier to burning among O on Rh (with 0.44 of a layer, against the measured 0.5), and the mean absolute error was 0.18 eV (20% of the mean size) in rev-vdW-DF2, 0.33 (37%) in r²SCAN+rVV10, 0.18 (21%) in optB88-vdW and 0.27 (30%) in RPBE. These are too few for a pass."], "members": [{"member": "acac*, 3 in the cell, or 1.7 a nm² (acac is acetylacetonate, C5H7O2)", "note": "On the lowest proposed path DFT couldn't converge this step's saddle, so the barrier is only an estimate, which may be too high or too low. Its own record lists doubts.", "rev-vdW-DF2": -2.24, "r²SCAN+rVV10": -2.59, "optB88-vdW": -2.21, "RPBE": -0.65}, {"member": "hfac*, 3 in the cell, or 1.7 a nm² (hfac is hexafluoroacetylacetonate, C5HO2F6)", "note": "Its own record lists doubts. ", "rev-vdW-DF2": -1.79, "r²SCAN+rVV10": -2.39, "optB88-vdW": -1.76, "RPBE": 0.9}, {"member": "Al*, 6 in the cell, or 5.6 a nm²", "note": "The Al–C distance is already 2.83 Å in the minimum before this saddle, which is past what counts as a bond. Its own record lists doubts.", "r²SCAN+rVV10": -2.17, "optB88-vdW": -1.67, "RPBE": -0.43}, {"member": "Cl*, 6 in the cell, or 5.6 a nm²", "note": "The Al–C distance is already 2.78 Å in the minimum before this saddle, as such a bond is stretched in the reactant too. Its own record lists doubts. ", "rev-vdW-DF2": -1.73, "r²SCAN+rVV10": -2.24, "optB88-vdW": -1.58, "RPBE": 0.4}, {"member": "CH3*, 8 in the cell, or 7.5 a nm²", "note": "Its own record lists doubts. ", "rev-vdW-DF2": 0.51, "r²SCAN+rVV10": 0.13, "optB88-vdW": 0.63, "RPBE": 2.89}]}]}